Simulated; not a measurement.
{"formula": "MnSbS2Cl", "space_group": "Pnma", "property": "effective masses", "method": {"name": "r²SCAN+rVV10 without spin–orbit coupling or phonons, as the bare bands' conductivity masses, averaged over each edge's carriers at 300 K", "program": "The DFT code and BoltzTraP2 26.3.1", "known_error": "We have no test on magnets, whose masses depend strongly on the functional."}, "notes": ["A carrier's mass is the harmonic mean over directions.", "The distance to the next band is the least at one k-point, among the states within 0.1 eV of the edge.", "Spin–orbit coupling on its heavy atoms can change the masses markedly.", "The moments are held in their order, which a real crystal may have lost at 300 K. Another order, even of nearly the same energy, can halve or double a heavy mass.", "The remaining notes are on the crystal's structure and ground state.", "Without a U, the gap in r²SCAN+rVV10 of a compound with moments on an open d shell can be several times too narrow.", "r²SCAN+rVV10 can choose the wrong magnetic order, or give one to a crystal that really has none."], "structure": {"cell": {"a": 9.403, "b": 3.805, "c": 12.167}, "sites": [["Mn", "4c", 0.0004, 0.25, 0.2352], ["Sb", "4c", 0.3089, 0.25, 0.9638], ["S", "4c", 0.0522, 0.25, 0.6152], ["S", "4c", 0.2442, 0.25, 0.3227], ["Cl", "4c", 0.439, 0.25, 0.6124]], "relaxed_in": "r²SCAN+rVV10", "starting_structure": "a calculated one from the Materials Project"}, "values": {"electron_mass_mₑ": 0.55, "electron_masses_by_direction_mₑ": {"along b": 0.23, "along a": 1.6, "along c": 2.5}, "electron_density_of_states_mass_mₑ": 0.97, "effective_density_of_conduction_states_at_300_K_per_cm3": 2.4e+19, "distance_to_the_next_conduction_band_of_its_spin_eV": 0.0, "hole_mass_mₑ": 2.4, "hole_masses_by_direction_mₑ": {"along a": 1.8, "along b": 2.1, "along c": 4.6}, "hole_density_of_states_mass_mₑ": 3.4, "effective_density_of_valence_states_at_300_K_per_cm3": 1.6e+20, "distance_to_the_next_valence_band_of_its_spin_eV": 0.0}, "ground_state": {"method": "r²SCAN+rVV10", "program": "dft", "energy_above_hull_meV_per_atom": 0, "magnetic_order": "antiferromagnetic"}, "notes_on_the_results": {"notes": ["The magnetic cell is twice as large as the crystal's primitive cell. That folds the bands, so the next band can be the same one, brought from another wavevector."]}, "run_times": {"this_property": ["r²SCAN+rVV10 single point with band energies, 8 runs (40 atoms, 54 k-points, spin-polarised): from 64 s (bands at 26 k-points) to 4.4 min (bands at 160 k-points) on 16 vCPUs (AMD EPYC), summing to 28 min.", "BoltzTraP2, band interpolation and Boltzmann transport (40 atoms, 20 bands, 624 irreducible k-points): 13 s on 4 vCPUs (Intel Xeon).", "Together these used 7.6 vCPU-hours."]}}